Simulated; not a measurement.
{"formula": "La5MgS8", "space_group": "I-4", "property": "orbital make-up of the electronic states", "method": {"name": "r²SCAN, with Löwdin's projections of the states", "program": "our DFT code", "known_error": "In our tests on 61 crystals, our DFT code and VASP agreed within 0.05 eV on a centre and 1 point on a share nine times in ten, but another choice of orbitals often changes a share by 10 to 60% of itself, and typically moves a centre by 0.1 eV, or by 0.3 for an early metal's d and 0.7 for a metal's p."}, "notes": ["Our DFT code projects the states on free atoms' orbitals, made orthogonal by Löwdin's method, and our own script averages over energy, so counts and shares are approximate.", "A shell's centre is the mean energy of the middle 80% of its filled states, over all its element's atoms, and its marks are the means around their 10% and 90% points. Its count includes its share of the bonds, so a formally empty shell has one too.", "Energies are from the Fermi level, and states are counted down to −12 eV, or −17 for La 5d and S 3p. A shell may have gaps between its marks, so its centre is a mean and needn't be a level. Weight in a distant band can pull a mark far out, and the centre too.", "Densities of states are of both spins, and are converged to about 5%, except beside narrow peaks and in dips. Those at the Fermi level are averaged over about 0.1 eV, so beside a steep edge they take in its tail.", "The rest of the states lies in shells that aren't named, such as most elements' outer s, or in no orbital, as between the atoms. Most metals' empty p shells aren't projected on, so their neighbours' counts and shares take in part of that weight.", "The d shell of La is wide enough to take in part of the neighbours' states, so its weight in the filled states and at the Fermi level can be too high.", "The f shell of La is empty in the free atom, so its count is mixed in from other states, and its weight in the filled states and at the Fermi level depends much on the projection."], "structure": {"cell": {"a": 8.642, "c": 8.854}, "sites": [["La", "2a", 0, 0, 0], ["La", "8g", 0.134, 0.2555, 0.6148], ["Mg", "2c", 0, 0.5, 0.25], ["S", "8g", 0.0585, 0.1978, 0.2936], ["S", "8g", 0.0801, 0.3201, 0.9332]], "relaxed_in": "r²SCAN", "starting_structure": "a calculated one from the Alexandria database"}, "values": {"filled_shells": {"La 5d": {"electrons_per_atom": 1.8, "centre_eV": null, "lower_mark_eV": null, "upper_mark_eV": -2.2}, "La 4f": {"electrons_per_atom": 0.2, "centre_eV": -3.54, "lower_mark_eV": -5.2, "upper_mark_eV": -0.7}, "S 3p": {"electrons_per_atom": 4.7, "centre_eV": -4.4, "lower_mark_eV": -5.8, "upper_mark_eV": -3.2}}, "states_at_the_fermi_level_per_eV_per_atom": 0.39, "mean_states_per_eV_per_atom_in_ranges_from_the_fermi_level": {"−1.5 to 0 eV": 0.048, "−0.3 to 0 eV": 0.21, "0 to 0.3 eV": 0.61, "0 to 1.5 eV": 2.53}, "shares_at_the_fermi_level_percent": {"La 5d": 66, "La 4f": 18, "S 3p": 8, "the rest": 8}, "states_at_the_fermi_level_per_eV_per_atom_of_its_element": {"La 5d": 0.72, "La 4f": 0.2, "S 3p": 0.053}}, "ground_state": {"method": "r²SCAN", "program": "our DFT code", "energy_above_hull_meV_per_atom": 69, "magnetic_order": "none"}, "notes_on_the_results": {"notes": ["Part of La 5d lies far down, among the s bands, which pull its lower mark down to −13.0 eV, and can pull its centre too, which comes out at −5.37 eV, so neither is given as a value.", "Within 1.5 eV of the Fermi level the density of states, per eV and atom and averaged over about 0.1 eV, is highest (10.18) at +1.45 eV. Unaveraged, it is under 0.002, as in a gap or a very light band, from about −2.68 to −0.48 eV.", "The remaining notes are on the crystal's structure and ground state.", "The ground state's Fermi level lies about 0.5 eV above a gap of about 2.2 eV, with 1 electron between them for every 14 atoms."]}, "run_times": {"this_property": ["Our DFT code, r²SCAN single point with density of states (14 atoms, 6×6×6 k-mesh, 11×11×11 k-mesh for the density of states): 62 s on 16 vCPUs (AMD EPYC)."]}}